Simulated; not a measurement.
{"formula": "PbTa3S6", "space_group": "P6_3/mcm", "property": "optical response and colour of a metal", "method": {"name": "r²SCAN", "program": "dft", "known_error": "In our tests on 21 metals, its reflectance near 633 nm missed the measured one by 4 percentage points in the median, but by 19 to 28 in copper, TiN and AuAl₂, and in an earlier test by 38 in VN."}, "notes": ["The spectrum is that of independent particles, without local fields or spin–orbit coupling. The free electrons' damping isn't calculated, but taken as 0.1 eV. The transitions between bands are smeared by 0.1 eV, and their lifetimes, which would smooth peaks and dips, are left out.", "A reflectance is a flat surface's at normal incidence, and the colour is that of its mirror reflection in daylight. They and ε are means over polarisations. The film is free-standing and has that mean ε, and the sunlight is AM1.5G. The sphere is far smaller than the wavelength, and a value for a range is a mean over photon energy. The dip is the lowest clear local minimum from 390 to 750 nm, and its place is only rough.", "The lowest plasmon is taken as the first energy at which ε₁ rises through zero with an ε₂ under 2, or under 5 if that zero is sharp. The strongest peak of energy loss can lie far higher."], "values": {"unscreened_plasma_energy_of_free_electrons_eV": 2.29, "least_unscreened_plasma_energy_over_polarisations_eV": 0.68, "polarisation_of_plasmon_and_onset": "across c", "lowest_plasmon_eV": 0.85, "interband_onset_eV": 0.38, "width_of_clear_window_above_plasmon_eV": 0.5, "reflectance_percent": {"450 nm": 32, "550 nm": 30, "633 nm": 35, "650 nm": 36}, "permittivity_at_633_nm": {"ε1": 9.9, "ε2": 8.8}, "dip_in_reflectance": {"wavelength_nm": 520, "reflectance_percent": 30}, "interband_ε2": {"0.5 eV": 5.6, "0.75 eV": 0.63, "1 eV": 0.0, "1.25 eV": 0.18, "1.5 eV": 2.4, "2 eV": 8.4, "3 eV": 6.9, "5 eV": 10}, "colour_CIELAB": {"L*": 63, "a*": 5, "b*": -1, "C*": 5}, "sunlight_absorbed_by_an_opaque_piece_percent": 68, "daylight_through_a_10_nm_film_percent": 49, "width_of_hyperbolic_range_eV": 0.15, "absorption_of_a_small_sphere_in_water_um2_per_um3": {"400 to 700 nm": 8.7, "700 to 1350 nm": 1.3}, "mean_interband_ε2_from_800_to_2500_nm": 1.1}, "structure": {"cell": {"a": 5.805, "c": 14.949}, "sites": [["Pb", "2b", 0, 0, 0], ["Ta", "2a", 0, 0, 0.25], ["Ta", "4c", "1/3", "2/3", 0.25], ["S", "12k", 0.3361, 0, 0.1466]], "relaxed_in": "r²SCAN", "starting_structure": "a calculated one from the Materials Project"}, "ground_state": {"method": "r²SCAN", "program": "dft", "energy_above_hull_meV_per_atom": 0, "magnetic_order": "none"}, "notes_on_the_results": {"notes": ["The free electrons' plasma energy is 2.29 eV (2.8 across c and 0.7 along c). The plasmon is given for light polarised across c, where the crystal conducts best. With the transitions between bands, the lowest plasmon lies at 0.85 eV, where that polarisation's ε₁ rises through zero and ε₂, with the free electrons' part, is 1.4. By axis, the lowest plasmons are: 0.85 eV across c and none under 8 eV (a zero at 0.16 eV is too damped) along c.", "Up to 8 eV, the mean ε₂ of the transitions between bands has local peaks of 5.6 at 0.5 eV, 8.7 at 2.0 eV, 8.9 at 4.0 eV and 11 at 5.6 eV. For light polarised across c, the ε₂ of the transitions between bands first reaches 1 at 0.38 eV. It stays under 1 from the plasmon up to 1.34 eV, which is a clear window of 0.50 eV.", "At 633 nm, depending on the polarisation, it reflects 37% across c and 33% along c, a contrast of 4 points.", "Between 0.5 and 5 eV, a small sphere of it in water absorbs with its most prominent peak at 0.76 eV, where its cross-section for each volume is 22 μm² per μm³ and ε is −3.1 + 2.4i for the polarisation that absorbs most. By 5 eV that cross-section has risen further, to 27. The sphere's plasmon needs ε₁ near −3.5 and a small ε₂.", "From 0.3 eV, the lowest energy that is looked at, to 0.45 eV the crystal is hyperbolic: ε₁ is negative for one polarisation and positive for another, and in both larger in size than ε₂. The loss matters least at 0.36 eV, where ε is −43 + 16i across c and 15 + 5.3i along c. Its upper end is set by the positive ε₁, and just beyond it ε is 12 + 12i along c."]}, "run_times": {"this_property": ["r²SCAN single point with independent-particle optics (20 atoms, 192 k-points, 153 empty bands): 81 min on 4 vCPUs (AMD EPYC)."]}}